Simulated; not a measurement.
{"step": "TaI5* → TaI4* + I*", "covered_by": "H*, 21 in the cell, or 13.8 a nm²", "face": "TaSi₂(10-12)", "about": "Part of a network of reactions for the thermal atomic layer deposition of TaSi2 on itself. The slab was cut from the crystal at rev-vdW-DF2's lattice (a = 4.800, c = 6.586 Å), and is 7.6 Å thick, with its lowest 52% of atoms held and Si outermost. In rev-vdW-DF2 it had the lowest surface energy of 24 endings of 6 low-index faces that aren't polar, each in its smallest cell, at chemical potentials midway between those of the film's equilibria with its two neighbouring solids. In rev-vdW-DF2's tests of this slab with Cl, CO and an adatom, a finer k-mesh than the energies' moved an energy of adsorption by up to 0.009 eV (0.6%), a wider cell (where the site was the same) by 0.01 eV (0.7%), and more held layers by 0.06 eV (3.8%), where the percentages are of those energies' mean size.", "method": "Plane-wave PAW DFT in our DFT code. rev-vdW-DF2 made the structures and vibrations, from starts that learned potentials proposed, and r²SCAN+rVV10, optB88-vdW and RPBE are single points on those structures. optB88-vdW is close kin to rev-vdW-DF2, so their agreement shows little. RPBE has no dispersion, so it binds large fragments too weakly, to the slab and to each other. A star marks what is adsorbed. Energies are electronic, with no zero-point energy unless they say so. PET-MAD ran with D3 dispersion. The slab is Ta27Si60, with its lowest 45 atoms held, in a cell of 1.53 nm² by 27.5 Å, with a dipole correction. Its k-mesh is 2×2 shifted for structures and 3×3 shifted for energies, which are extrapolated from a Gaussian smearing of 0.2 eV. Each energy had a search for lower electronic states. rev-vdW-DF2's also tested for a magnet, and the other methods have spin only where it found one. In a bond or a structure the slab's atoms are marked (s) and the layer's (l), and z is from the slab's highest atom under the layer alone. Atoms count as bonded within 1.22 times the sum of their covalent radii plus 0.1 Å, and hollows of different stacking aren't told apart. Wavenumbers are with the slab held still, so by the reduced mass the stretch of a bond to one of its atoms is too low, by up to about half where that atom is much the lighter. The layer is held still too, so the stretch of a heavy atom's bond to one of its light atoms can be several times too low. The layer's copies are spectators, and whatever the equation names is added to them. Every structure has that same count, which stay whole on the slab but are arranged anew, and its energy is taken against the layer alone, as its own search arranged it, which needn't be the lowest way. What is added can squeeze the spectators into the rest of a small cell, which can cost more than on a wide face at this coverage. Only a metal atom that is added, bare or in a complex, may bond to spectators, and not if one of its ligands is their like. Any other bond to one counts as another species, and so as another step. Whether such a layer would form, or last at a process's temperature, isn't tested here. Each reactant and product is at its lowest found, in a cell of its own with the whole layer. But TaI5* was sought by landing the free molecule, so a lower form may lie behind a barrier. A path may pass through such a form, and the values still count from the given one.", "the_layer_alone_in_rev-vdW-DF2": {"copies_by_their_bonds": {"H to 1 Si and 1 Ta": 13, "H to 1 Si": 7, "H to 2 Ta": 1}}, "search": "The learned potential PET-MAD began 18 scans and 40 guesses with the bonds half made, tried tops in 96 further arrangements of the spectators, and refined the lowest. A further search put DFT's top on the clean face among the spectators. DFT tried only the lowest few paths, and a lower one may exist. Moves between sites, of the spectators too, are taken to be faster than the step.", "known_errors": ["Against 15 barriers of small molecules on Ru, Rh, Ir and NiAl, derived from measurements (three are those of functionals that match molecular beams, one of them RPBE), the mean absolute error was 0.41 eV (46% of the mean size) in rev-vdW-DF2, 0.50 (55%) in r²SCAN+rVV10, 0.35 (39%) in optB88-vdW and 0.16 (18%) in RPBE. On average rev-vdW-DF2 put the 7 from the gas 0.56 eV (77%) too low, the 5 splittings on the surface 0.29 eV (31%) too low and the 3 recombinations 0.28 eV (22%) too high. In rev-vdW-DF2, 29 differences between them of over 0.2 eV (0.87 on average) were 58% off, and 86% had the right sign. So rev-vdW-DF2 missed our pass mark (0.2 eV and 25%, with differences under 50% off and 85% right in sign). RPBE met it. Trends between faces are barely tested. No measured case had a halogen, a precursor or a large ligand, or was on Mo or a silicide.", "In all 26 whole reactions that were checked against tabulated enthalpies (of metal halides, carbonyls and RuO₄), all four methods put the way from the gaseous precursor to the film too far uphill, by a mean 1.6 to 1.9 eV a molecule (47% to 57% of the mean size). Their spread doesn't show this error, and how it's shared among the steps is unknown.", "That check is of clean faces. Among spectators only two values were checked, water's binding among O on Ru and CO's barrier to burning among O on Rh (with 0.44 of a layer, against the measured 0.5), and the mean absolute error was 0.18 eV (20% of the mean size) in rev-vdW-DF2, 0.33 (37%) in r²SCAN+rVV10, 0.18 (21%) in optB88-vdW and 0.27 (30%) in RPBE. These are too few for a pass.", "A lower arrangement may exist. A fragment that is no step's reactant has seldom had such a start.", "Of 161 random states and tops on covered faces, a search twice as long from another seed found one lower by over 0.1 eV for 29 (18%), by 1.12 eV at most, and only a higher one for 25. It found one for 1 of the 2 that had none.", "In 14 random cases with no spin in the narrower cells, VASP's r²SCAN+rVV10 gave the saddles' heights over their two ends within 0.008 eV of this program's on average (1.0% of their mean size), and 0.04 eV at worst."], "outcome": "The top is a saddle that was converged on DFT's forces, with a negative curvature along its mode. DFT relaxations from its two sides gave the structures before and after it. Those could stop at 0.05 eV/Å, so either may be a shelf and no true minimum.", "top_above_the_reactants_eV": {"covered": {"rev-vdW-DF2": 0.88, "r²SCAN+rVV10": 0.83, "optB88-vdW": 1.2, "RPBE": 1.3, "range": "0.47 eV, 45% of their mean size (0.37 eV without RPBE)"}, "clean": {"rev-vdW-DF2": 0.16, "r²SCAN+rVV10": 0.17, "optB88-vdW": 0.12, "RPBE": 0.13}}, "top_above_the_free_molecule_eV": {"covered": {"rev-vdW-DF2": -0.41, "r²SCAN+rVV10": -0.51, "optB88-vdW": -0.26, "RPBE": 1.66, "range": "2.17 eV, 306% of their mean size (0.25 eV without RPBE)", "signs": "differ, but only by RPBE's"}, "clean": {"rev-vdW-DF2": -2.68, "r²SCAN+rVV10": -2.73, "optB88-vdW": -2.49, "RPBE": -0.68}}, "rise_of_the_top_from_the_clean_face_eV": {"rev-vdW-DF2": 2.27, "r²SCAN+rVV10": 2.21, "optB88-vdW": 2.23, "RPBE": 2.34, "range": "0.13 eV, 6% of their mean size (0.06 eV without RPBE)", "signs": "agree"}, "entrance": "PET-MAD pressed the molecule through the layer onto the slab and lifted it off in several ways, and DFT relaxed only the highest point of the lowest one or two, with the height of its centre held and springs that keep its bonds from stretching far, which can raise it. A point whose layer then moved by over 0.8 Å is passed over, so the easiest way in may be lower. It lay 4.5 Å from the slab, and at -0.44 eV against the free molecule in rev-vdW-DF2. So no clear barrier over the gas was seen, but the potential may hide one further in. The layer moved by up to 0.4 Å in that relaxation, so a point further in may lie higher.", "rates": {"about": "By transition-state theory, at kT/h over the highest in free energy of the top and the two sides, with no tunnelling, diffusion or count of equivalent paths. Where two fragments meet, a constant is per site, and is to be multiplied by both coverages. The adsorbate's atoms vibrate harmonically on a rigid slab, with imaginary modes and those under 50 cm⁻¹ raised to that, which understates the entropy of what is loosely bound. They leave out the layer's own vibrations and the entropy of its arrangements. The products apart have no energy here, so no rise to them is counted.", "°C": [200, 300, 400], "forward": {"rev-vdW-DF2_zero_point_change_to_the_top_eV": 0.0, "rev-vdW-DF2_prefactor_over_the_top_at_300_°C_per_s": "5.9e+11", "log10_rate_constant_per_s": {"rev-vdW-DF2": [2.4, 4.1, 5.2], "r²SCAN+rVV10": [3.0, 4.5, 5.6], "optB88-vdW": [-1.0, 1.2, 2.8], "RPBE": [-2.0, 0.4, 2.1], "range": [5.0, 4.1, 3.5], "range_without_RPBE": [4.0, 3.3, 2.8]}}, "from_the_gas": {"about": "Of an ideal gas that is trapped at every collision, and then either leaves or takes this step, on 15 sites a nm². It assumes a free way to where the path begins, which may be a ready hole in the layer, so the real chance may be orders of magnitude lower.", "collisions_per_site_and_s_at_10_Pa": [2800.0, 2600.0, 2400.0], "log10_chance_per_collision_if_the_way_in_is_free": {"rev-vdW-DF2": [-2.3, -2.9, -3.2], "r²SCAN+rVV10": [-1.3, -2.0, -2.5], "optB88-vdW": [-4.0, -4.3, -4.4], "RPBE": [-24.4, -21.1, -18.8], "range": [23.1, 19.1, 16.3], "range_without_RPBE": [2.7, 2.3, 1.9]}}}, "in_rev-vdW-DF2": {"apart": {"TaI5*": "no bond to the slab; Ta to a spectator's H"}, "along_the_path": {"before": {"eV_against_the_top_on_the_structures_mesh": -0.18, "parting_Ta1–I3_Å": 3.0, "bonded": "Ta to 2 Si and 1 Ta; I to 1 Si (×4); Ta to a spectator's H (×2)"}, "top": {"eV_against_the_top_on_the_structures_mesh": 0.0, "parting_Ta1–I3_Å": 3.81, "bonded": "Ta to 1 Si and 1 Ta; I to 1 Si (×4); Ta to a spectator's H (×2)"}, "after": {"eV_against_the_top_on_the_structures_mesh": -0.33, "parting_Ta1–I3_Å": 4.43, "bonded": "Ta to 2 Si and 1 Ta; I to 1 Si (×2); I to 1 Si and 1 Ta; Ta to a spectator's H (×2)"}}, "at_the_top": {"bonds_to_the_slab_Å": {"Ta1–Si(s)": [2.69], "Ta1–Ta(s)": [3.05], "I2–Si(s)": [2.86], "I3–Si(s)": [2.54], "I4–Si(s)": [3.08], "I6–Si(s)": [2.7]}, "own_bonds_Å": {"Ta1–I2": 2.86, "Ta1–I4": 2.75, "Ta1–I5": 2.8, "Ta1–I6": 2.94}, "bader_charge_e": -0.25, "bader_charges_e": {"Ta1": 1.58, "I2": -0.34, "I3": -0.41, "I4": -0.32, "I5": -0.43, "I6": -0.34}, "work_function_eV": {"the_layer_alone": 4.7, "with_it": 5.16}, "wavenumbers_cm-1": "28i 28 35 40 47 54 62 68 79 83 96 103 112 116 129 159 170 177", "to_the_nearest_spectators_Å": ["Ta1–H(l) 1.81", "Ta1–H(l) 1.90", "I6–H(l) 2.93"], "structure_Å": "Ta1 0.00 0.00 1.70; I2 0.51 -2.77 2.20; I3 -3.41 -1.67 2.05; I4 2.36 1.19 2.44; I5 -0.75 -0.15 4.39; I6 -0.98 2.72 2.23; Ta(s) -1.02 0.17 -1.17; Si(s) 0.78 -1.54 -0.37; Si(s) -3.33 -1.11 -0.43; Si(s) 3.68 1.85 -0.26; Si(s) -0.19 2.58 -0.35; H(l) 1.50 -0.57 0.86; H(l) -1.53 0.34 0.63; H(l) 1.05 3.48 0.26"}}, "notes": ["TaI5* is bound differently on the clean face (Ta to 5 Si and 2 Ta; I to 1 Si (×2); I to 1 Ta (×2)), so the two faces' values are of unlike states.", "On the clean face, the saddle's mode hardly changes the reacting Ta–I distance, so it's mainly another motion, such as a turn, a slide or an approach to the slab.", "In RPBE the reactant lies above the free molecule at this structure, so barriers and rates from that state mean little there."], "doubts": ["Some of these results are doubtful; see the notes after them."], "notes_on_the_results": {"doubts": ["In rev-vdW-DF2 1 of 5 starts of TaI5* on the clean face didn't stay as they were. The lowest of those became TaI4* + I*, 0.22 eV above the given state, which may be short-lived.", "The top, with the layer, moves an atom of the slab by about 0.8 Å, so it doesn't simply lie on the face as that was cut."]}, "run_times": ["a search for a fragment's layers with the learned potential PET-MAD (123 atoms): 3,215 s on 16 vCPUs (AMD EPYC).", "anneals by molecular dynamics, and relaxations with a learned potential, and not DFT (108 atoms): 115 s on one shared H100.", "relaxations with a learned potential, and not DFT (108 atoms): 1 s on one shared H100.", "rev-vdW-DF2 relaxation of a slab in our DFT code, 5 runs (108 atoms): 78 to 230 s each on 16 vCPUs (AMD EPYC, Intel Xeon).", "rev-vdW-DF2 single point on a slab in our DFT code, with a search for lower electronic states, 4 runs (108 to 114 atoms): 32 to 447 s each on 16 vCPUs (AMD EPYC, Intel Xeon).", "a search for a fragment's poses with the learned potential PET-MAD (93 atoms): 1,154 s on 16 vCPUs (AMD EPYC).", "a search for a step's saddles with the learned potential PET-MAD, 3 runs (93 to 114 atoms): 589 to 2,999 s each on 16 vCPUs (AMD EPYC, Intel Xeon).", "a search for a fragment's poses among spectators with the learned potential PET-MAD (114 atoms): 1,543 s on 16 vCPUs (AMD EPYC).", "rev-vdW-DF2 search for a saddle and its ends in our DFT code, with the learned potential PET-MAD choosing the steps (114 atoms): 1,205 s on 16 vCPUs (Intel Xeon).", "r²SCAN+rVV10 single point on a slab in our DFT code, with a search for lower electronic states, 2 runs (108 to 114 atoms): 228 to 322 s each on 16 vCPUs (AMD EPYC, Intel Xeon).", "optB88-vdW single point on a slab in our DFT code, with a search for lower electronic states, 2 runs (108 to 114 atoms): 122 to 317 s each on 16 vCPUs (Intel Xeon).", "RPBE single point on a slab in our DFT code, with a search for lower electronic states, 2 runs (108 to 114 atoms): 64 to 97 s each on 16 vCPUs (AMD EPYC, Intel Xeon).", "rev-vdW-DF2 force constants of an adsorbate by finite differences in our DFT code (114 atoms): 1,195 s on 16 vCPUs (Intel Xeon)."]}